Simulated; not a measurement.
{"formula": "Mn7Pd9", "space_group": "I4/mmm", "property": "dilute substitutional solute", "of": {"solute": "Ru"}, "method": {"name": "r²SCAN supercell, relaxed in a fixed cell and corrected for its strain", "program": "dft", "known_error": "In pure non-magnetic metals, plain r²SCAN missed 22 measured heats of solution by 0.13 eV on average and up to 0.5, 32 changes of volume by 0.6 Å³ and up to 3.8, with transition metals' the worst, and 18 bindings with a vacancy by 0.07 eV and up to 0.2, and all three heats at saturation were 0.3 to 0.7 eV too high; no compound was checked; no magnet was checked in this functional."}, "notes": ["An element's sites are numbered in the order in which the structure lists them.", "The remaining notes are on the crystal's structure and ground state.", "r²SCAN can give a metal moments that are too large, or that the real one lacks, and can choose the wrong order.", "r²SCAN's large moments on Mn made several metals' volumes over 5% too large in our tests."], "structure": {"cell": {"a": 8.037, "c": 7.321}, "sites": [["Mn", "2a", 0, 0, 0], ["Mn", "4c", 0, 0.5, 0], ["Mn", "8h", 0.2589, 0.2589, 0], ["Pd", "2b", 0, 0, 0.5], ["Pd", "16n", 0, 0.2518, 0.2399]], "relaxed_in": "r²SCAN", "starting_structure": "a calculated one from the Materials Cloud three-dimensional crystals database, as copied in the data set Massive Atomic Diversity"}, "values": {"replaces": "Pd", "site": ["Pd", "2b", 0, 0, 0.5], "heat_of_solution_from_its_element_eV": 1.03, "chemical_potential_of_the_replaced_atom_for_that_heat_from_its_element_eV": -0.35, "heat_of_solution_at_saturation_eV": 1.03, "change_of_volume_Å3_per_solute_atom": -1.6, "solute_moment_μB": -1.7}, "ground_state": {"method": "r²SCAN", "program": "dft", "energy_above_hull_meV_per_atom": 0, "magnetic_order": "ferrimagnetic"}, "notes_on_the_results": {"notes": ["One atom of Ru took the place of one of Pd or Mn in a ferrimagnetic supercell of 64 atoms that repeats every 10.9 Å, and the atoms were relaxed in the fixed cell. Each of five unlike sites was calculated.", "Its heat of solution on Pd1 is 1.03 eV, counted from hcp Ru (space group P6_3/mmc). That is for the growth of the host that favours the solute most, with a chemical potential, counted from the element at 0 K, of −0.35 eV for Pd, in equilibrium with solid MnPd from the Materials Project. The heat would be 1.08 eV on Mn2, 1.16 eV on Mn3, 1.38 eV on Pd2 and 1.39 eV on Mn1, in the growth that favours each. So those differences needn't be site preferences. The Ru prefers the site of Pd1 to that of Mn2 by 0.19 eV where the host is grown poorest in Pd, and the site of Mn2 to that of Pd1 by 0.06 eV where it is poorest in Mn. None of the compounds of Ru that were calculated would form first in that growth, so the heat at saturation is the same. The higher the heat at saturation, the less dissolves.", "With the Ru on Pd1, relaxing moves the nearest atoms: 4 Mn by 0.01 Å outwards; 8 Pd by 0.03 Å inwards. The Ru stays on the site, and as nearest neighbours has 4 Mn at 2.75 Å and 8 Pd at 2.75 Å. By the cell's stress and the host's bulk modulus, each atom of Ru would shrink the crystal by 1.6 Å³, or 11% of a mean atom's volume. The Ru has a moment of 1.70 μB, against the host's. It changes the crystal's net moment by −2.94 μB.", "On Mn2 the Ru would change the volume by −0.1 Å³, has a moment of 1.82 μB against the host's, and has 8 Pd at 2.68 to 2.77 Å and 4 Mn at 2.78 Å. On Mn3 it would change the volume by +0.3 Å³, has a moment of 2.04 μB along the host's, and has 9 Pd at 2.73 Å and 3 Mn at 2.78 to 2.86 Å. On Pd2 it would change the volume by −1.3 Å³, has a moment of 0.64 μB against the host's, and has 7 Mn at 2.66 to 2.71 Å and 5 Pd at 2.70 to 2.84 Å. On Mn1 it would change the volume by +0.0 Å³, has a moment of 2.05 μB against the host's, and has 8 Pd at 2.70 Å and 4 Mn at 2.88 Å.", "No site between the atoms was calculated. Each cell was relaxed again after the Ru had been pushed 0.3 Å off its place, so that no symmetry could hold it. That gained no more than 0.02 eV. A lower form may still have been missed. Zero-point motion and the entropy of vibrations are left out."]}, "run_times": {"this_property": ["Choice of a supercell: 1 s on 16 vCPUs (AMD EPYC).", "r²SCAN single point (16 atoms, 576 k-points, spin-polarised): 16 s on 16 vCPUs (AMD EPYC).", "r²SCAN single point, 17 runs (spin-polarised): from 26 s (16 atoms, 576 k-points) to 8.3 min (64 atoms, 144 k-points) on 16 vCPUs (AMD EPYC), summing to 32 min.", "r²SCAN relaxation in a fixed cell, 15 runs (64 atoms, 16 k-points, spin-polarised): from 33 s (3 steps) to 3.3 min (5 steps) on 16 vCPUs (AMD EPYC), summing to 26 min.", "Together these used 16 vCPU-hours.", "Its runs, timed or not, include those on the perfect crystal, but not any shared ones behind its elements' energies and its competing phases."]}}